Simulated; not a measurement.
{"formula": "Cs2Zn2F7", "space_group": "Cmmm", "property": "band gap", "method": {"name": "HSE06, without phonons or spin–orbit coupling", "program": "dft", "known_error": "In our tests HSE06 left no gap in two magnets that are measured to have one of about 1 eV or more."}, "notes": ["The calculation keeps the crystal's symmetry, so it could miss a gap that needs orbitals or charges to order, or atoms to pair.", "The remaining notes are on the crystal's structure and ground state.", "Without a U, r²SCAN can turn an insulating oxide or halide with moments into a metal.", "r²SCAN can give a metal moments that are too large, or that the real one lacks, and can choose the wrong order."], "caution": "The crystal's structure or ground state is in some doubt; see the notes after the results.", "structure": {"cell": {"a": 7.941, "b": 12.643, "c": 3.891}, "sites": [["Cs", "4i", 0, 0.2755, 0], ["Zn", "4h", 0.25, 0, 0.5], ["F", "2c", 0.5, 0, 0.5], ["F", "4g", 0.2219, 0, 0], ["F", "8q", 0.2138, 0.144, 0.5]], "relaxed_in": "r²SCAN", "starting_structure": "a calculated one from the Alexandria database"}, "values": {"band_gap_eV": 0.0, "sizes_of_the_largest_moments_within_atomic_spheres_μB": {"Zn": 0.16, "F": 0.15}}, "ground_state": {"method": "r²SCAN", "program": "dft", "energy_above_hull_meV_per_atom": 58, "band_gap_eV": 0.0, "magnetic_order": "antiferromagnetic", "kind_of_order_is_decided_in_this_method": false}, "notes_on_the_results": {"notes": ["The remaining notes are on the crystal's structure and ground state.", "The magnetic order is undecided, since the lowest states are too close to rank with confidence."]}, "run_times": {"this_property": ["HSE06 single point with band energies (22 atoms, 48 k-points, bands at 1 k-point, spin-polarised): 60 s on 32 vCPUs (Intel Xeon)."]}}